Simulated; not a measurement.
{"formula": "Cs3PO4", "space_group": "Pnma", "property": "infrared spectrum", "method": {"name": "r²SCAN, from the harmonic vibrations at Γ and the Born charges", "program": "dft", "known_error": "In our tests of r²SCAN on 200 measured infrared and Raman lines of 41 crystals, half of the frequencies were within 1.6% and nine in ten within 7%, soft ones worst, but no intensity was compared with a measurement."}, "notes": ["By symmetry, the optical modes are 14Ag + 10B1g + 14B2g + 10B3g, seen in Raman spectra alone; 13B1u + 9B2u + 13B3u, seen in infrared spectra alone; and 10Au, seen in neither.", "Only a few kinds of bond are examined in naming a mode's motion, so it may also stretch others.", "The lines are at their harmonic, transverse frequencies. Stability away from Γ wasn't calculated. Intensities are areas, averaged over directions and for a mole of the formula as it's written. A relative one has the largest as 100, and is null where symmetry forbids the line. Brackets give the direction of the field that is absorbed. Only the main shares of the kinetic energy are given.", "The remaining notes are on the crystal's structure and ground state.", "The gap in r²SCAN is typically 20 to 30% too narrow, by our tests."], "caution": "Some of these results are doubtful; see the notes after them.", "values": {"infrared_active_lines": 35, "strongest_line_cm-1": 986, "its_intensity_km_per_mol": 876, "total_intensity_km_per_mol": 3663, "highest_polar_longitudinal_frequency_cm-1": 1034, "lines": [{"frequency_cm-1": 30, "symmetry": "B3g", "relative_intensity": null, "raman_active": true, "kinetic_energy": "Cs 98%"}, {"frequency_cm-1": 39, "symmetry": "B1g", "relative_intensity": null, "raman_active": true, "kinetic_energy": "Cs 100%"}, {"frequency_cm-1": 40, "symmetry": "Au", "relative_intensity": null, "raman_active": false, "kinetic_energy": "Cs 97%"}, {"frequency_cm-1": 41, "symmetry": "Ag", "relative_intensity": null, "raman_active": true, "kinetic_energy": "Cs 98%"}, {"frequency_cm-1": 42, "symmetry": "B3u (∥ a)", "relative_intensity": 0, "raman_active": false, "kinetic_energy": "Cs 87%"}, {"frequency_cm-1": 45, "symmetry": "Au", "relative_intensity": null, "raman_active": false, "kinetic_energy": "Cs 91%"}, {"frequency_cm-1": 47, "symmetry": "B2g", "relative_intensity": null, "raman_active": true, "kinetic_energy": "Cs 98%"}, {"frequency_cm-1": 49, "symmetry": "B3g", "relative_intensity": null, "raman_active": true, "kinetic_energy": "Cs 83%, O 16%"}, {"frequency_cm-1": 50, "symmetry": "B1u (∥ c)", "relative_intensity": 0, "raman_active": false, "kinetic_energy": "Cs 95%"}, {"frequency_cm-1": 52, "symmetry": "Ag", "relative_intensity": null, "raman_active": true, "kinetic_energy": "Cs 86%"}, {"frequency_cm-1": 53, "symmetry": "B2u (∥ b)", "relative_intensity": 0, "raman_active": false, "kinetic_energy": "Cs 88%"}, {"frequency_cm-1": 54, "symmetry": "B1g", "relative_intensity": null, "raman_active": true, "kinetic_energy": "Cs 83%, O 17%"}, {"frequency_cm-1": 60, "symmetry": "Au", "relative_intensity": null, "raman_active": false, "kinetic_energy": "Cs 78%, O 16%"}, {"frequency_cm-1": 62, "symmetry": "B2g", "relative_intensity": null, "raman_active": true, "kinetic_energy": "Cs 87%"}, {"frequency_cm-1": 62, "symmetry": "B3u (∥ a)", "relative_intensity": 0, "raman_active": false, "kinetic_energy": "Cs 93%"}, {"frequency_cm-1": 64, "symmetry": "B2u (∥ b)", "relative_intensity": 0, "raman_active": false, "kinetic_energy": "Cs 99%"}, {"frequency_cm-1": 64, "symmetry": "B3g", "relative_intensity": null, "raman_active": true, "kinetic_energy": "Cs 74%, O 18%"}, {"frequency_cm-1": 66, "symmetry": "B1g", "relative_intensity": null, "raman_active": true, "kinetic_energy": "Cs 50%, O 45%"}, {"frequency_cm-1": 67, "symmetry": "Ag", "relative_intensity": null, "raman_active": true, "kinetic_energy": "Cs 98%"}, {"frequency_cm-1": 68, "symmetry": "B2g", "relative_intensity": null, "raman_active": true, "kinetic_energy": "Cs 92%"}, {"frequency_cm-1": 69, "symmetry": "B2u (∥ b)", "relative_intensity": 4, "raman_active": false, "kinetic_energy": "Cs 84%"}, {"frequency_cm-1": 71, "symmetry": "Ag", "relative_intensity": null, "raman_active": true, "kinetic_energy": "Cs 88%"}, {"frequency_cm-1": 73, "symmetry": "B1u (∥ c)", "relative_intensity": 1, "raman_active": false, "kinetic_energy": "Cs 95%"}, {"frequency_cm-1": 74, "symmetry": "Au", "relative_intensity": null, "raman_active": false, "kinetic_energy": "O 61%, Cs 35%"}, {"frequency_cm-1": 75, "symmetry": "B2g", "relative_intensity": null, "raman_active": true, "kinetic_energy": "Cs 93%"}, {"frequency_cm-1": 76, "symmetry": "B3g", "relative_intensity": null, "raman_active": true, "kinetic_energy": "O 57%, Cs 40%"}, {"frequency_cm-1": 77, "symmetry": "B1g", "relative_intensity": null, "raman_active": true, "kinetic_energy": "Cs 100%"}, {"frequency_cm-1": 78, "symmetry": "B1u (∥ c)", "relative_intensity": 0, "raman_active": false, "kinetic_energy": "Cs 86%"}, {"frequency_cm-1": 79, "symmetry": "Ag", "relative_intensity": null, "raman_active": true, "kinetic_energy": "Cs 55%, O 32%"}, {"frequency_cm-1": 80, "symmetry": "B2u (∥ b)", "relative_intensity": 2, "raman_active": false, "kinetic_energy": "O 75%, Cs 22%", "motion": "turns PO₄ groups"}, {"frequency_cm-1": 82, "symmetry": "Au", "relative_intensity": null, "raman_active": false, "kinetic_energy": "Cs 90%"}, {"frequency_cm-1": 84, "symmetry": "B1g", "relative_intensity": null, "raman_active": true, "kinetic_energy": "Cs 62%, O 35%"}, {"frequency_cm-1": 85, "symmetry": "B3g", "relative_intensity": null, "raman_active": true, "kinetic_energy": "Cs 86%"}, {"frequency_cm-1": 88, "symmetry": "B1u (∥ c)", "relative_intensity": 1, "raman_active": false, "kinetic_energy": "Cs 92%"}, {"frequency_cm-1": 90, "symmetry": "B3u (∥ a)", "relative_intensity": 2, "raman_active": false, "kinetic_energy": "Cs 83%"}, {"frequency_cm-1": 95, "symmetry": "B2g", "relative_intensity": null, "raman_active": true, "kinetic_energy": "Cs 74%, O 18%"}, {"frequency_cm-1": 97, "symmetry": "B3u (∥ a)", "relative_intensity": 3, "raman_active": false, "kinetic_energy": "Cs 82%"}, {"frequency_cm-1": 100, "symmetry": "B3u (∥ a)", "relative_intensity": 4, "raman_active": false, "kinetic_energy": "O 42%, Cs 42%, P 15%"}, {"frequency_cm-1": 109, "symmetry": "Ag", "relative_intensity": null, "raman_active": true, "kinetic_energy": "Cs 50%, O 41%"}, {"frequency_cm-1": 112, "symmetry": "B1u (∥ c)", "relative_intensity": 15, "raman_active": false, "kinetic_energy": "O 55%, Cs 30%"}, {"frequency_cm-1": 112, "symmetry": "B2g", "relative_intensity": null, "raman_active": true, "kinetic_energy": "O 46%, Cs 38%, P 16%"}, {"frequency_cm-1": 125, "symmetry": "B3u (∥ a)", "relative_intensity": 7, "raman_active": false, "kinetic_energy": "O 61%, Cs 21%, P 18%", "motion": "shifts PO₄ groups"}, {"frequency_cm-1": 128, "symmetry": "Ag", "relative_intensity": null, "raman_active": true, "kinetic_energy": "O 61%, P 23%, Cs 16%", "motion": "shifts PO₄ groups"}, {"frequency_cm-1": 132, "symmetry": "B2u (∥ b)", "relative_intensity": 17, "raman_active": false, "kinetic_energy": "O 68%, Cs 17%"}, {"frequency_cm-1": 135, "symmetry": "B3g", "relative_intensity": null, "raman_active": true, "kinetic_energy": "O 74%, P 16%"}, {"frequency_cm-1": 135, "symmetry": "Au", "relative_intensity": null, "raman_active": false, "kinetic_energy": "O 90%", "motion": "turns PO₄ groups"}, {"frequency_cm-1": 138, "symmetry": "B3u (∥ a)", "relative_intensity": 12, "raman_active": false, "kinetic_energy": "O 81%", "motion": "turns PO₄ groups"}, {"frequency_cm-1": 141, "symmetry": "B1u (∥ c)", "relative_intensity": 6, "raman_active": false, "kinetic_energy": "O 79%", "motion": "turns PO₄ groups"}, {"frequency_cm-1": 143, "symmetry": "B2g", "relative_intensity": null, "raman_active": true, "kinetic_energy": "O 86%", "motion": "turns PO₄ groups"}, {"frequency_cm-1": 143, "symmetry": "B1g", "relative_intensity": null, "raman_active": true, "kinetic_energy": "O 95%", "motion": "turns PO₄ groups"}, {"frequency_cm-1": 144, "symmetry": "Au", "relative_intensity": null, "raman_active": false, "kinetic_energy": "O 81%, P 15%"}, {"frequency_cm-1": 145, "symmetry": "B2u (∥ b)", "relative_intensity": 3, "raman_active": false, "kinetic_energy": "O 89%", "motion": "turns PO₄ groups"}, {"frequency_cm-1": 147, "symmetry": "Ag", "relative_intensity": null, "raman_active": true, "kinetic_energy": "O 85%", "motion": "turns PO₄ groups"}, {"frequency_cm-1": 157, "symmetry": "B3g", "relative_intensity": null, "raman_active": true, "kinetic_energy": "O 89%", "motion": "turns PO₄ groups"}, {"frequency_cm-1": 163, "symmetry": "B2g", "relative_intensity": null, "raman_active": true, "kinetic_energy": "O 64%, P 24%", "motion": "shifts PO₄ groups"}, {"frequency_cm-1": 164, "symmetry": "B1u (∥ c)", "relative_intensity": 0, "raman_active": false, "kinetic_energy": "O 64%, P 26%", "motion": "shifts PO₄ groups"}, {"frequency_cm-1": 166, "symmetry": "B1g", "relative_intensity": null, "raman_active": true, "kinetic_energy": "O 72%, P 26%", "motion": "shifts PO₄ groups"}, {"frequency_cm-1": 387, "symmetry": "Ag", "relative_intensity": null, "raman_active": true, "kinetic_energy": "O 100%", "motion": "bends PO₄ groups"}, {"frequency_cm-1": 390, "symmetry": "B2g", "relative_intensity": null, "raman_active": true, "kinetic_energy": "O 100%", "motion": "bends PO₄ groups"}, {"frequency_cm-1": 392, "symmetry": "B1u (∥ c)", "relative_intensity": 0, "raman_active": false, "kinetic_energy": "O 100%", "motion": "bends PO₄ groups"}, {"frequency_cm-1": 396, "symmetry": "B1g", "relative_intensity": null, "raman_active": true, "kinetic_energy": "O 100%", "motion": "bends PO₄ groups"}, {"frequency_cm-1": 396, "symmetry": "B2u (∥ b)", "relative_intensity": 0, "raman_active": false, "kinetic_energy": "O 100%", "motion": "bends PO₄ groups"}, {"frequency_cm-1": 403, "symmetry": "B3g", "relative_intensity": null, "raman_active": true, "kinetic_energy": "O 100%", "motion": "bends PO₄ groups"}, {"frequency_cm-1": 404, "symmetry": "B3u (∥ a)", "relative_intensity": 0, "raman_active": false, "kinetic_energy": "O 100%", "motion": "bends PO₄ groups"}, {"frequency_cm-1": 406, "symmetry": "Au", "relative_intensity": null, "raman_active": false, "kinetic_energy": "O 100%", "motion": "bends PO₄ groups"}, {"frequency_cm-1": 541, "symmetry": "Ag", "relative_intensity": null, "raman_active": true, "kinetic_energy": "O 76%, P 24%", "motion": "bends PO₄ groups"}, {"frequency_cm-1": 541, "symmetry": "B1u (∥ c)", "relative_intensity": 8, "raman_active": false, "kinetic_energy": "O 76%, P 24%", "motion": "bends PO₄ groups"}, {"frequency_cm-1": 542, "symmetry": "B3u (∥ a)", "relative_intensity": 10, "raman_active": false, "kinetic_energy": "O 76%, P 24%", "motion": "bends PO₄ groups"}, {"frequency_cm-1": 544, "symmetry": "B2u (∥ b)", "relative_intensity": 14, "raman_active": false, "kinetic_energy": "O 77%, P 23%", "motion": "bends PO₄ groups"}, {"frequency_cm-1": 544, "symmetry": "B2g", "relative_intensity": null, "raman_active": true, "kinetic_energy": "O 76%, P 24%", "motion": "bends PO₄ groups"}, {"frequency_cm-1": 545, "symmetry": "Ag", "relative_intensity": null, "raman_active": true, "kinetic_energy": "O 76%, P 24%", "motion": "bends PO₄ groups"}, {"frequency_cm-1": 546, "symmetry": "B3g", "relative_intensity": null, "raman_active": true, "kinetic_energy": "O 78%, P 22%", "motion": "bends PO₄ groups"}, {"frequency_cm-1": 546, "symmetry": "Au", "relative_intensity": null, "raman_active": false, "kinetic_energy": "O 78%, P 22%", "motion": "bends PO₄ groups"}, {"frequency_cm-1": 548, "symmetry": "B3u (∥ a)", "relative_intensity": 2, "raman_active": false, "kinetic_energy": "O 75%, P 25%", "motion": "bends PO₄ groups"}, {"frequency_cm-1": 550, "symmetry": "B2g", "relative_intensity": null, "raman_active": true, "kinetic_energy": "O 79%, P 21%", "motion": "bends PO₄ groups"}, {"frequency_cm-1": 554, "symmetry": "B1u (∥ c)", "relative_intensity": 3, "raman_active": false, "kinetic_energy": "O 79%, P 21%", "motion": "bends PO₄ groups"}, {"frequency_cm-1": 556, "symmetry": "B1g", "relative_intensity": null, "raman_active": true, "kinetic_energy": "O 81%, P 19%", "motion": "bends PO₄ groups"}, {"frequency_cm-1": 897, "symmetry": "B2g", "relative_intensity": null, "raman_active": true, "kinetic_energy": "O 100%", "motion": "stretches P–O symmetrically"}, {"frequency_cm-1": 897, "symmetry": "B3u (∥ a)", "relative_intensity": 0, "raman_active": false, "kinetic_energy": "O 100%", "motion": "stretches P–O symmetrically"}, {"frequency_cm-1": 897, "symmetry": "Ag", "relative_intensity": null, "raman_active": true, "kinetic_energy": "O 100%", "motion": "stretches P–O symmetrically"}, {"frequency_cm-1": 897, "symmetry": "B1u (∥ c)", "relative_intensity": 0, "raman_active": false, "kinetic_energy": "O 100%", "motion": "stretches P–O symmetrically"}, {"frequency_cm-1": 961, "symmetry": "Ag", "relative_intensity": null, "raman_active": true, "kinetic_energy": "O 55%, P 45%", "motion": "stretches P–O antisymmetrically"}, {"frequency_cm-1": 963, "symmetry": "B3u (∥ a)", "relative_intensity": 94, "raman_active": false, "kinetic_energy": "O 55%, P 45%", "motion": "stretches P–O antisymmetrically"}, {"frequency_cm-1": 975, "symmetry": "B1u (∥ c)", "relative_intensity": 97, "raman_active": false, "kinetic_energy": "O 54%, P 46%", "motion": "stretches P–O antisymmetrically"}, {"frequency_cm-1": 976, "symmetry": "B2g", "relative_intensity": null, "raman_active": true, "kinetic_energy": "O 54%, P 46%", "motion": "stretches P–O antisymmetrically"}, {"frequency_cm-1": 981, "symmetry": "Ag", "relative_intensity": null, "raman_active": true, "kinetic_energy": "O 54%, P 46%", "motion": "stretches P–O antisymmetrically"}, {"frequency_cm-1": 982, "symmetry": "B3u (∥ a)", "relative_intensity": 9, "raman_active": false, "kinetic_energy": "O 55%, P 45%", "motion": "stretches P–O antisymmetrically"}, {"frequency_cm-1": 986, "symmetry": "B2u (∥ b)", "relative_intensity": 100, "raman_active": false, "kinetic_energy": "O 54%, P 46%", "motion": "stretches P–O antisymmetrically"}, {"frequency_cm-1": 992, "symmetry": "Au", "relative_intensity": null, "raman_active": false, "kinetic_energy": "O 54%, P 46%", "motion": "stretches P–O antisymmetrically"}, {"frequency_cm-1": 995, "symmetry": "B1u (∥ c)", "relative_intensity": 2, "raman_active": false, "kinetic_energy": "O 55%, P 45%", "motion": "stretches P–O antisymmetrically"}, {"frequency_cm-1": 996, "symmetry": "B3g", "relative_intensity": null, "raman_active": true, "kinetic_energy": "O 54%, P 46%", "motion": "stretches P–O antisymmetrically"}, {"frequency_cm-1": 1004, "symmetry": "B2g", "relative_intensity": null, "raman_active": true, "kinetic_energy": "O 55%, P 45%", "motion": "stretches P–O antisymmetrically"}, {"frequency_cm-1": 1013, "symmetry": "B1g", "relative_intensity": null, "raman_active": true, "kinetic_energy": "O 54%, P 46%", "motion": "stretches P–O antisymmetrically"}]}, "structure": {"cell": {"a": 12.239, "b": 8.933, "c": 6.478}, "sites": [["Cs", "4c", 0.0762, 0.25, 0.1404], ["Cs", "8d", 0.1452, 0.0081, 0.6824], ["P", "4c", 0.3877, 0.25, 0.7737], ["O", "4c", 0.2781, 0.25, 0.8956], ["O", "4c", 0.4837, 0.25, 0.9319], ["O", "8d", 0.1053, 0.6069, 0.1382]], "relaxed_in": "r²SCAN", "starting_structure": "a calculated one from the Materials Project"}, "ground_state": {"method": "r²SCAN", "program": "dft", "energy_above_hull_meV_per_atom": 0, "magnetic_order": "none"}, "notes_on_the_results": {"notes": ["The second strongest line, at 975 cm⁻¹, is 97% as strong as the strongest, so a small error could make them change places.", "The Born charges, as means over directions and each element's atoms, are 1.36 for Cs, 3.14 for P and −1.81 for O. A line's dipole needn't follow from the mean Born charges, since their principal values run from −2.65 to −1.27 for O."]}, "run_times": {"this_property": ["r²SCAN DFPT Γ-point phonons, permittivity and Born charges with their ground state (32 atoms, 18 k-points, further k-points of its own for the field's response): 80 s on 16 vCPUs (AMD EPYC)."]}}